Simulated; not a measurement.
{"formula": "LuCu2Si2", "space_group": "I4/mmm", "property": "phonon spectrum", "method": {"name": "harmonic phonons by finite displacements in r²SCAN", "program": "The DFT code for the forces and phonopy 4.13 for the interpolation, with our own scripts for the force constants and sums", "known_error": "In our tests on crystals that r²SCAN makes metals without moments, the entropy at 298 K was typically 2% from the measured one and at worst 13% too low (13 crystals), the highest optical frequency at Γ, without any longitudinal shift, typically 4% and at worst 14% (14), and the zone's boundary wasn't tested."}, "notes": ["The force constants are from frozen waves at 10 distinct wavevectors, on a superlattice that is at least 11 Å across.", "The electrons are smeared by 0.15 eV, which weakens any anomaly that comes from the Fermi surface.", "The sums over the modes are given whether or not the crystal survives to each temperature, and leave out anharmonicity, thermal expansion and the electrons' part.", "The k-points can move a metal's low modes far: in our tests a denser mesh raised one by half in one metal, and made a large imaginary one real in another.", "An instability that the Fermi surface causes between the calculated wavevectors could be missed, as could a weak one to a uniform strain.", "The Debye temperature is that of a Debye spectrum with the same mean frequency, and can lie far from the usual one, which rests on the sound waves.", "The dispersion's lines are in the reciprocal axes of the conventional cell, and run from Γ up to the wave that doubles the primitive cell. A point with * is interpolated, which is least sure for the lowest branches, and can make a real mode imaginary.", "Wavevectors q are in the reciprocal axes of the conventional cell."], "values": {"has_imaginary_modes": false, "highest_frequency_cm-1": 486, "optical_frequencies_at_gamma_cm-1": [116, 128, 128, 129, 129, 155, 296, 311, 311, 334, 334, 486], "frequencies_at_zone_boundary_cm-1": {"q = (0, 0, 1)": [80, 80, 92, 103, 103, 137, 137, 164, 169, 308, 313, 313, 328, 328, 454], "q = (1/2, 0, 1/2)": [83, 100, 111, 112, 112, 114, 153, 165, 173, 304, 323, 327, 336, 350, 469], "q = (1/2, 1/2, 0)": [92, 95, 106, 131, 134, 141, 165, 170, 176, 310, 335, 339, 342, 358, 476]}, "dispersion_cm-1": {"(ζ, 0, 0)": {"ζ = 0": [0, 0, 0, 116, 128, 128, 129, 129, 155, 296, 311, 311, 333, 333, 486], "ζ = 1/4*": [60, 64, 94, 114, 119, 126, 131, 151, 159, 297, 316, 321, 330, 341, 482], "ζ = 1/2": [82, 101, 110, 111, 115, 125, 145, 165, 173, 303, 324, 327, 334, 351, 473], "ζ = 3/4*": [75, 88, 96, 107, 130, 134, 150, 165, 166, 305, 319, 329, 331, 332, 460], "ζ = 1": [80, 80, 92, 103, 103, 137, 137, 164, 169, 308, 313, 313, 328, 328, 454]}, "(ζ, ζ, 0)": {"ζ = 0": [0, 0, 0, 116, 128, 128, 129, 129, 155, 296, 311, 311, 333, 333, 486], "ζ = 1/8*": [45, 47, 73, 116, 128, 129, 133, 134, 156, 296, 315, 315, 332, 336, 483], "ζ = 1/4": [76, 79, 108, 118, 132, 140, 144, 149, 160, 299, 324, 326, 336, 340, 479], "ζ = 3/8*": [90, 91, 107, 126, 134, 143, 164, 164, 168, 306, 332, 337, 340, 350, 476], "ζ = 1/2": [92, 95, 106, 131, 134, 141, 165, 170, 176, 310, 335, 339, 342, 358, 476]}, "(0, 0, ζ)": {"ζ = 0": [0, 0, 0, 116, 128, 128, 129, 129, 155, 296, 311, 311, 333, 333, 486], "ζ = 1/4*": [28, 28, 42, 123, 123, 125, 134, 134, 158, 297, 313, 313, 333, 333, 482], "ζ = 1/2": [52, 52, 72, 117, 117, 137, 137, 144, 164, 302, 315, 315, 331, 331, 471], "ζ = 3/4*": [71, 71, 87, 109, 109, 138, 138, 159, 168, 306, 314, 314, 329, 329, 459], "ζ = 1": [80, 80, 92, 103, 103, 137, 137, 164, 169, 308, 313, 313, 328, 328, 454]}}, "density_of_states": {"bin_width_cm-1": 25, "percent_of_modes": [0, 1, 3, 10, 15, 15, 16, 0, 0, 0, 0, 1, 11, 20, 1, 0, 0, 0, 4, 2]}, "mean_frequency_cm-1": 215, "mean_frequency_by_element_cm-1": {"Lu": 99, "Cu": 161, "Si": 327}, "debye_temperature_of_the_mean_frequency_K": 413, "widest_gap_cm-1": 120, "branch_groups": [{"branches": 9, "range_cm-1": [0, 176], "kinetic_energy_percent": {"Cu": 59, "Lu": 33}}, {"branches": 5, "range_cm-1": [296, 358], "kinetic_energy_percent": {"Si": 86, "Cu": 13}}, {"branches": 1, "range_cm-1": [454, 486], "kinetic_energy_percent": {"Si": 98}}], "zero_point_energy_meV_per_atom": 40.0, "vibrational_free_energy_meV_per_atom": {"50 K": 40, "100 K": 37, "200 K": 21, "298 K": -5, "600 K": -125, "1000 K": -343}, "vibrational_entropy_J_per_K_mol_atoms": {"50 K": 2.6, "100 K": 9.2, "200 K": 20.8, "298 K": 29.3, "600 K": 45.8, "1000 K": 58.3}, "isochoric_heat_capacity_J_per_K_mol_atoms": {"50 K": 6.0, "100 K": 13.2, "200 K": 20.0, "298 K": 22.4, "600 K": 24.2, "1000 K": 24.7}, "isochoric_specific_heat_at_298_K_J_per_g_K": 0.312, "mean_on_site_force_constant_N_per_m": {"Lu": 111, "Cu": 113, "Si": 192}, "rms_displacement_along_one_axis_at_298_K_Å": {"Lu": 0.073, "Cu": 0.081, "Si": 0.072}, "rms_displacement_along_one_axis_at_0_K_Å": {"Lu": 0.032, "Cu": 0.043, "Si": 0.046}, "rms_displacement_by_axis_at_298_K_Å": {"Lu": {"c": 0.081, "perpendicular to c": 0.069}, "Cu": {"c": 0.08, "perpendicular to c": 0.081}, "Si": {"c": 0.069, "perpendicular to c": 0.073}}}, "measured": ["Measured: Debye temperature 376 K (calorimetric, low-temperature limit, low-temperature specific heat).", "Measured: Debye temperature 376 K (polycrystal, calorimetric, from low-temperature T^3 term, low-temperature specific heat)."], "structure": {"cell": {"a": 3.889, "c": 9.936}, "sites": [["Lu", "2a", 0, 0, 0], ["Cu", "4d", 0, 0.5, 0.25], ["Si", "4e", 0, 0, 0.3837]], "relaxed_in": "r²SCAN", "starting_structure": "a calculated one from the Materials Project"}, "ground_state": {"method": "r²SCAN", "program": "dft", "energy_above_hull_meV_per_atom": 0, "magnetic_order": "none"}, "notes_on_the_results": {"notes": ["The zone's boundary is listed only where a wave doubles the cell. The softest mode there has 79% of its kinetic energy on Lu and 12% on Cu, and moves the atoms mostly perpendicular to c. Lu moves furthest."]}, "run_times": {"this_property": ["r²SCAN single point (5 atoms, 2,048 k-points): 44 s on 4 vCPUs (Intel Xeon).", "r²SCAN single point, 35 runs: from 15 s (5 atoms, 2,048 k-points) to 3.4 min (20 atoms, 512 k-points) on 16 vCPUs, summing to 47 min.", "phonopy, phonon spectrum and thermal properties from given force constants (5 atoms): 1 s on 4 vCPUs (AMD EPYC).", "phonopy, phonon density of states from given force constants (5 atoms): 1 s on 4 vCPUs (Intel Xeon).", "phonopy, phonon dispersion from given force constants (5 atoms): 1 s on 4 vCPUs (Intel Xeon).", "Together these used 13 vCPU-hours."]}}